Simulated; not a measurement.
{"formula": "MgNb3S6", "space_group": "P6_322", "property": "relaxed structure and formation energy", "method": {"name": "r²SCAN", "program": "dft", "known_error": "On compounds other than oxides and halides in our tests, it missed measured formation enthalpies by 0.06 eV per atom and volumes by 1.6% on average. Its competing phases and elements may have used any of our builds. Put on one zero, their energies agreed within 0.13 meV per atom in nine of ten, but about one magnetic run in fifty ended in another state."}, "notes": ["A learned potential took the relaxation's first steps, and DFT finished it. No distortion of lower symmetry was looked for, except any that an order of spins or orbitals brings, so the crystal may be unstable against one.", "The hull is built from a list of measured and predicted phases of these elements, in the same method. Most of those were relaxed by a learned potential and then loosely by DFT, which in a few left the potential's cell as it was.", "In our tests the cohesive energies of 22 transition metals missed by 0.4 eV per atom on average, and a compound carries its elements' errors in proportion.", "The states at the Fermi level are averaged over about 0.1 eV.", "A label such as Nb1 counts that element's sites, in the structure's order.", "The formation energy is relative to hcp Mg, bcc Nb and orthorhombic S₈.", "Our list of phases has no other structure of this formula, so none was compared."], "caution": "Some of these results are doubtful; see the notes after them.", "structure": {"cell": {"a": 5.822, "c": 12.894}, "sites": [["Mg", "2c", "1/3", "2/3", 0.25], ["Nb", "2a", 0, 0, 0], ["Nb", "4f", "1/3", "2/3", 0.502], ["S", "12i", -0.0001, 0.3322, 0.3793]], "relaxed_in": "r²SCAN", "before_relaxation": {"source": "a guess, made by putting other elements into another crystal's structure, and relaxing or resizing it with learned potentials", "space_group": "P6_322", "cell": {"a": 5.827, "c": 12.937}, "sites": [["Mg", "2c", "1/3", "2/3", 0.25], ["Nb", "2a", 0, 0, 0], ["Nb", "4f", "1/3", "2/3", 0.5029], ["S", "12i", 0.0021, 0.3335, 0.3796]]}}, "values": {"formation_energy_eV_per_atom": -1.421, "energy_above_hull_meV_per_atom": 0, "cohesive_energy_eV_per_atom": 5.29, "band_gap_eV": 0.0, "states_at_fermi_level_per_eV_per_atom": 0.34, "unenhanced_sommerfeld_coefficient_mJ_per_K2_per_mol_of_atoms": 0.81, "density_g_per_cm3": 4.35, "volume_Å3_per_atom": 18.92, "magnetic_order": "none", "list_of_orders": [{"order": "parallel spins", "energy_meV_per_magnetic_atom": -1.4}, {"order": "no moments", "energy_meV_per_magnetic_atom": 0}], "dimensions_of_bonding": 3, "is_polar": false, "nearest_neighbours_Å": {"Nb–S": 2.47, "Mg–S": 2.56}, "neighbours": {"Mg": "6 S at 2.56 Å [MgS₆ octahedron, angles 82 to 98°]", "Nb1": "6 S at 2.48 Å and 6 Nb at 3.36 Å [NbS₆ trigonal prism]", "Nb2": "6 S (3 at 2.47 and 3 at 2.51 Å), 1 Mg at 3.25 Å and 6 Nb at 3.36 Å [NbS₆ trigonal prism]", "S": "3 Nb (1 at 2.47, 1 at 2.48 and 1 at 2.51 Å) and 1 Mg at 2.56 Å"}, "lowest_mixture_of_other_formulas": [{"formula": "MgNb4S8", "space_group": "P6_3/mmc", "share_of_atoms": 0.65, "formation_energy_eV_per_atom": -1.376, "structure_is_by_analogy": true}, {"formula": "MgNb2S4", "space_group": "Pnnm", "share_of_atoms": 0.35, "formation_energy_eV_per_atom": -1.446, "structure_is_by_analogy": true}], "energy_above_that_mixture_meV_per_atom": -20}, "notes_on_the_results": {"notes": ["Through its 6 S, Mg shares faces with 2 Nb, and corners with 12 Nb. Through its 6 S, Nb1 shares edges with 6 Nb, and corners with 6 Mg. Through its 6 S, Nb2 shares a face with 1 Mg, edges with 6 Nb, and corners with 3 Mg.", "The relaxed crystal is itself among the listed phases, one built by analogy with a form of MnNb₃S₆.", "This is the lowest state found from eight collinear starts. The list's distances and energies, per Nb, are from rougher runs with fewer k-points, on the structure relaxed from parallel spins. With the two compared states relaxed and with the full k-points, the lowest of them loses its moments."]}, "run_times": {"relaxation_and_ground_state": ["The learned potential PET-MAD, first guess at the structure, which DFT may not use (20 atoms): 13 s on 4 vCPUs (AMD EPYC).", "r²SCAN single point, 6 runs (20 atoms): from 15 s (108 k-points, light settings) to 29 s (108 k-points, spin-polarised, light settings) on 4 vCPUs (AMD EPYC), summing to 2.3 min.", "r²SCAN single point, 9 runs (20 atoms): from 10 s (108 k-points, spin-polarised, light settings) to 30 s (324 k-points, spin-polarised) on 16 vCPUs (AMD EPYC), summing to 2.8 min.", "r²SCAN relaxation, 2 runs (20 atoms): 13 s (147 k-points, 6 steps) and 24 s (324 k-points, 4 steps) on 16 vCPUs (AMD EPYC).", "r²SCAN single point with band energies (20 atoms, 147 k-points, bands at 72 k-points): 18 s on 16 vCPUs (AMD EPYC).", "Together these used 70 vCPU-minutes."]}}